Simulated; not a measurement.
{"title": "La dissolved in Zr", "series": ["Guests in Zr, on the host's site", "La in elemental metals, on the host's site"], "method": "Plane-wave PAW DFT in our DFT code, in a neutral periodic cell of the ideal crystal, of fixed size, at 0 K, with no zero-point energy or spin–orbit coupling. The learned potential PET-MAD-S 1.6 proposed starting structures, and gives none of the values. r²SCAN relaxed them with quicker settings: a 2×2×2 k-mesh, a smearing of 0.2 eV, coarser grids, larger cores for a host's late metals, and plane waves that fade out around 390 eV. r²SCAN's energies are single points at those structures, on a 5×5×4 mesh (interpolated from a coarser one) with that cutoff at 390 eV and a search for lower electronic and magnetic states, and are extrapolated from a smearing of 0.1 eV to none. PBEsol, RPBE and optB86b-vdW gave single points on the coarse mesh, with spin only where r²SCAN has moments and with those structures stretched to each one's own lattice, and take r²SCAN's correction for the mesh.", "definitions": "A solution energy is that of putting one guest atom in the crystal, and is positive where that costs energy. The guest comes from double hexagonal close-packed La. A removed host atom joins the host. A relaxation volume is by how much the defect would swell the crystal at a fixed shape (which the bulk modulus also assumes), from the cell's pressure. The strain energy is roughly what that swelling would take off the solution energy, and hasn't been taken off. A route's highest saddle includes the making of any vacancy, and so is its activation energy in equilibrium, along its easiest direction. Routes and sites that aren't listed aren't compared, and may be lower.", "known_errors": "These solution energies haven't been checked against measurements. In metals, solutes' activation energies by vacancies were on average 6% off the measured ones, and their differences 74%. That misses our mark for the differences. In tests, a final mesh 1.6 times as dense moved 9 solution energies by 0.03 eV on average (0.9% of their size, and 0.06 eV at most). Cells of twice the size moved 15 solution energies by 0.05 eV on average (1.4% of their size, and 0.19 eV at most). VASP in our DFT code's place moved 9 solution energies by 0.01 eV on average (0.3% of their size, and 0.03 eV at most).", "host": {"name": "Zr", "structure": "hexagonal close-packed", "space_group": "P6_3/mmc (194)", "r²SCAN lattice constants, Å": [3.245, 3.245, 5.155], "r²SCAN bulk modulus, GPa": 95, "supercell": "96 sites, at least 12.98 Å from their images"}, "sites": {"on the Zr site": {"solution energy, eV": {"r²SCAN": 0.78, "PBEsol": 0.68, "RPBE": 0.77, "optB86b-vdW": 0.7}, "agreement": "r²SCAN, PBEsol, RPBE and optB86b-vdW put it from 0.68 to 0.78 eV, a spread of 13% of r²SCAN's value.", "in r²SCAN": {"guest's nearest atoms' distances, Å": {"Zr": [3.27, 3.27, 3.27, 3.27, 3.28, 3.28, 3.3, 3.3, 3.3, 3.31, 3.31, 3.31]}, "guest's moment, μB": 0.0, "relaxation volume, Å³": 9.1, "those distances in the perfect crystal, Å": {"Zr": [3.19, 3.19, 3.19, 3.19, 3.19, 3.19, 3.24, 3.24, 3.24, 3.24, 3.24, 3.24]}, "guest's distance from the site, Å": 0.0, "largest move of a host atom, Å": 0.09, "strain energy of the fixed cell, eV": 0.01, "atoms around the guest (x y z from it, Å)": "Zr 1.68 -0.97 -2.63; Zr -1.69 -0.97 -2.63; Zr 0.00 1.95 -2.63; Zr 0.00 1.95 2.63; Zr -1.69 -0.97 2.63; Zr 1.68 -0.97 2.64; Zr 3.30 -0.02 0.00; Zr 1.67 -2.85 0.00; Zr -1.67 -2.85 0.00; Zr 1.63 2.88 0.00; Zr -3.31 -0.01 0.00; Zr -1.64 2.87 0.00"}}}, "compared": {"each route's highest saddle over the guest on its lowest site, eV": {"by vacancies": {"r²SCAN": 2.74, "PBEsol": 2.51, "RPBE": 2.46, "optB86b-vdW": 2.51}}}, "run_times": ["r²SCAN relaxation of the perfect supercell, in our DFT code (96 atoms): 91 s on 16 vCPUs (AMD EPYC).", "r²SCAN single points at the full cutoff, on the fine mesh with a search for lower electronic states, and on the coarse mesh, in our DFT code (96 atoms): 557 s on 16 vCPUs (AMD EPYC).", "single points in PBEsol, RPBE, optB86b-vdW, in our DFT code (96 atoms): 147 s on 8 vCPUs (AMD EPYC).", "relaxations of a reference crystal or molecule in each functional, in our DFT code, 4 runs (2 to 4 atoms): 6 to 21 s each on 8 vCPUs (AMD EPYC).", "a search for single sites' forms with the learned potential PET-MAD-S 1.6, which only proposes structures (96 atoms): 70 s on 4 vCPUs (AMD EPYC).", "r²SCAN relaxations of one site, in our DFT code (96 atoms): 178 s on 8 vCPUs (AMD EPYC 9755).", "r²SCAN single points at the full cutoff, on the fine mesh with a search for lower electronic states, and on the coarse mesh, in our DFT code (96 atoms): 36 s on one H100.", "single points in PBEsol, RPBE, optB86b-vdW, in our DFT code (96 atoms): 19 s on one H100."]}